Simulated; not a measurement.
{"formula": "LiGaSe2", "space_group": "Pna2_1", "property": "the band gap in LAK, TASK, mTASK or HLE17, semilocal stand-ins for a hybrid", "method": {"name": "a meta-GGA made for gaps, starting from the crystal as relaxed in r²SCAN", "program": "VASP 6.6.1", "settings": {"functional": "TASK"}, "run_in": "TASK", "in_general": "Each meta-GGA is self-consistent on the ground state's structure and magnetic order, without spin–orbit coupling. Against measured gaps, our mean signed errors for s–p semiconductors and for insulators over 4.5 eV were: TASK +0.1 and −0.5 eV, mTASK +0.4 and +0.5, LAK −0.2 and −2.4, HLE17 −0.3 and −1.7, and r²SCAN −0.6 and −2.5. All were low for oxides with empty d shells, and TASK averaged −0.7 in oxides and fluorides. VASP gives the levels, and our own scripts find the band edges. Any check in GPAW calls Libxc through a wrapper of our own for LAK and HLE17, and makes some of its PAW files afresh."}, "structure": {"cell": {"a": 6.878, "b": 8.278, "c": 6.591}, "sites": [["Li", "4a", 0.0875, 0.1218, 0], ["Ga", "4a", 0.0729, 0.626, 0.0032], ["Se", "4a", 0.0662, 0.6184, 0.3704], ["Se", "4a", 0.0937, 0.1346, 0.3871]], "relaxed_in": "r²SCAN", "starting_structure": "a measured one from the Crystallography Open Database"}, "values": {"band_gap_in_TASK_in_eV": 3.62, "excess_of_the_least_direct_gap_over_the_band_gap_in_TASK_in_eV": 0}, "notes_on_the_results": {"notes": ["Band gap in TASK, by VASP, on the structure that r²SCAN gave: 3.62 eV, direct, at Γ.", "Band gap in r²SCAN itself, by our DFT code in the ground state: 2.73 eV, direct, at Γ."]}, "run_times": {"this_calculation": ["VASP, TASK ground state and band-edge search (16 atoms, 36 k-points): 4.4 min on 16 vCPUs (AMD EPYC)."]}}